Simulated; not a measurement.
{"formula": "BiTa7O19", "space_group": "P6_322", "property": "large polarons", "method": {"name": "r²SCAN, by Fröhlich's model and Feynman's solution of it, from the band masses, the Born charges and the vibrations at Γ", "program": "dft", "known_error": "In our tests on six simple semiconductors and halides, the electrons' coupling lay within 20% of the value that follows from measurements in five (listed by Devreese, arXiv:cond-mat/0004497) and was half of it in CuCl (whose measured phonon we took from memory), and holes, edges of d or f bands and compounds of Pb, Bi or Po weren't tested."}, "notes": ["Spin–orbit coupling is left out. Where an edge is made of the levels of Bi or Ta, other than s levels, it can change that carrier's mass severalfold, and the other values change with the mass.", "Masses are in electron masses, at the polar phonons' energy from each band edge, and α is the Fröhlich coupling. The model leaves out short-range forces, which can trap a carrier whatever its α.", "Here k is in the reciprocal vectors of the cell that is given.", "The remaining notes are on the crystal's structure and ground state.", "With spin–orbit coupling a gap in r²SCAN is usually too narrow, so it needn't be nearer the real one than the gap without."], "caution": "Some of these results are doubtful; see the notes after them.", "structure": {"cell": {"a": 6.237, "c": 20.11}, "sites": [["Bi", "2c", "1/3", "2/3", 0.25], ["Ta", "2d", "1/3", "2/3", 0.75], ["Ta", "12i", 0.0026, 0.3597, 0.9059], ["O", "4f", "1/3", "2/3", 0.1125], ["O", "4f", "1/3", "2/3", 0.5907], ["O", "6g", 0.3968, 0, 0], ["O", "12i", 0.0024, 0.2459, 0.4036], ["O", "12i", 0.0478, 0.4302, 0.8065]], "relaxed_in": "r²SCAN", "starting_structure": "a calculated one from the Materials Project"}, "values": {"electron_frohlich_coupling": null, "electron_polaron_binding_meV": null, "electron_polaron_mass_m_e": null, "hole_frohlich_coupling": 3.9, "hole_polaron_binding_meV": 320, "hole_polaron_mass_m_e": null, "mean_longitudinal_polar_phonon_meV": 77}, "ground_state": {"method": "r²SCAN", "program": "dft", "energy_above_hull_meV_per_atom": 9, "magnetic_order": "none"}, "notes_on_the_results": {"notes": ["ε∞ is 5.45 and ε₀ is 55.1, and 1/ε∞ − 1/ε₀, as a mean over directions, is 0.165. The longitudinal polar modes that screen most lie between 46 and 118 meV.", "Electrons, at M: by our interpolation, one of their bands is flat, or curves the other way, in some direction, so no mass is given, and the model isn't applied.", "Holes, at K: the conductivity mass is 2.8, and α uses ⟨√m⟩² = 3.0, over 2 bands. Summed over the polar modes, α is 3.90, and with a mean phonon of 78 meV the length √(ħ/2mω) is 4.0 Å. The polaron is bound by 320 meV, and its mass is 10. With the band's anisotropy, the coupling adds to the polaron's mass, to first order, as α = 5.12 would in a round band. The bands' mixing, which is left out, would make the polaron heavier. By direction and band, the masses run from about 1.4 to 49 or more, so one mass stands for them only roughly. So heavy a carrier, with so short a length, may really be a small polaron, which this model doesn't describe. The band is no ellipsoid, and by a rough estimate its warping could change the polaron's mass by over a fifth. So the polaron's mass counts as no value. Another valley at a point near k = (0, 0, 0.31), 0.14 eV further from the gap, is left out.", "Each band within 0.12 eV of an edge is calculated out to 0.4 Å⁻¹ from it, and interpolated smoothly between the calculated directions. The conductivity mass is from the carriers' mean squared speed in those bands, by Boltzmann's weights. Their kT is set to two fifths of the phonons' energy, so that a parabolic band's current would be carried at that energy.", "For the coupling and the range of masses, a band is taken as a parabola in each direction, which understates α and the polaron's mass where it flattens further out. Where it doesn't reach the phonons' energy, the parabola is fitted where it comes nearest to that, and is rough. In the coupling, a split-off band counts by its Boltzmann factor at 300 K, or is left out if it's over 0.04 eV away and flat in some direction. A polaron's mass is the conductivity mass times the factor that Feynman's whole solution gives for the ellipsoid that best fits its band.", "In this method a strain lowers the structure's energy, so it is mechanically unstable, and these values are for it undistorted.", "The remaining notes are on the crystal's structure and ground state.", "The crystal lies 9 meV per atom above another structure of this formula, a measured one (COD 1561859) in space group P-6c2.", "The ground state's band edges weren't searched for again with spin–orbit coupling, so its gap with that may be too wide.", "Without spin–orbit coupling, a wide gap in r²SCAN of an oxide of Bi is typically within about 10% of the measured edge of absorption."]}, "run_times": {"this_property": ["r²SCAN DFPT Γ-point phonons, permittivity and Born charges with their ground state (54 atoms, 32 k-points, further k-points of its own for the field's response): 5.5 min on 16 vCPUs (Intel Xeon).", "r²SCAN single point with band energies, 7 runs (54 atoms, 32 k-points): from 12 s (bands at 3 k-points) to 98 s (bands at 49 k-points) on 16 vCPUs, summing to 4.2 min.", "r²SCAN single point with band energies (54 atoms, 32 k-points, bands at 169 k-points): 4.4 min on 16 vCPUs (Intel Xeon).", "Together these used 3.7 vCPU-hours."]}}